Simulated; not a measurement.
{"formula": "Ba2CaB6O12", "space_group": "R-3", "property": "dielectric response", "method": {"name": "r²SCAN perturbation theory, at 0 K", "program": "dft", "known_error": "In our tests against measurements, in r²SCAN, electronic permittivities of main-group and closed-shell compounds were typically 4% too high (65 crystals), and static ones under 20 were 4% off (85, mostly measured at room temperature)."}, "notes": ["The indices and the reflectance, at normal incidence, hold well below the gap and above the vibrations, and the polarisability is by Clausius and Mossotti's relation. A single permittivity is a mean over directions, and the single index and the reflectance follow from the mean electronic permittivity. The principal indices are listed lowest first, and the birefringence is their spread.", "Tensors have x along a and y in the plane of a and b, and a Born tensor is that of the atom at its site's listed position, with a row for each direction of the field. An element's sites are numbered in the structure's order.", "The listed frequencies are harmonic, at Γ and transverse, with each degenerate set given once. Stability away from Γ wasn't calculated.", "The remaining notes are on the crystal's structure and ground state.", "The gap in r²SCAN is typically 20 to 30% too narrow, by our tests."], "structure": {"cell": {"a": 7.174, "c": 17.61}, "sites": [["Ba", "6c", 0, 0, 0.2084], ["Ca", "3a", 0, 0, 0], ["B", "18f", 0.0462, 0.218, 0.5839], ["O", "18f", 0.0009, 0.25, 0.9131], ["O", "18f", 0.0442, 0.2104, 0.4142]], "relaxed_in": "r²SCAN", "starting_structure": "a measured one from the Crystallography Open Database"}, "values": {"static_permittivity": 7.2, "electronic_permittivity": 2.75, "ionic_permittivity": 4.45, "refractive_index": 1.66, "principal_refractive_indices": [1.577, 1.697, 1.697], "birefringence": 0.121, "reflectance_below_the_gap": 0.061, "electronic_polarisability_Å3_per_formula_unit": 23.0, "static_permittivity_tensor": [[7.73, 0, 0], [0, 7.73, 0], [0, 0, 6.14]], "electronic_permittivity_tensor": [[2.88, 0, 0], [0, 2.88, 0], [0, 0, 2.49]], "born_charges_e": [{"site": "Ba", "mean": 2.67, "tensor": [[2.81, 0, 0], [0, 2.81, 0], [0, 0, 2.38]]}, {"site": "Ca", "mean": 2.48, "tensor": [[2.37, -0.17, 0], [0.17, 2.37, 0], [0, 0, 2.69]]}, {"site": "B", "mean": 2.07, "tensor": [[2.43, -0.27, 0.04], [-0.31, 2.96, -0.05], [0.02, -0.03, 0.81]]}, {"site": "O1", "mean": -1.78, "tensor": [[-2.37, 0.3, 0.08], [0.25, -1.64, 0.05], [0.02, 0.1, -1.32]]}, {"site": "O2", "mean": -1.59, "tensor": [[-2.46, -0.45, -0.01], [-0.42, -1.59, -0.02], [-0.03, -0.01, -0.73]]}], "infrared_active_frequencies_cm-1": [112, 114, 123, 190, 196, 221, 252, 305, 402, 490, 606, 646, 705, 705, 779, 965, 1116, 1245, 1416, 1513], "permittivity_that_each_adds": [0.32, 0.73, 1.3, 0.55, 0.01, 0.08, 0.39, 0.29, 0.16, 0.0, 0.0, 0.0, 0.0, 0.1, 0.0, 0.02, 0.0, 0.27, 0.21, 0.0], "other_optical_frequencies_cm-1": [91, 96, 130, 136, 147, 186, 233, 309, 406, 485, 604, 640, 685, 753, 780, 972, 1116, 1238, 1421, 1538], "highest_polar_longitudinal_frequency_cm-1": 1525}, "ground_state": {"method": "r²SCAN", "program": "dft", "energy_above_hull_meV_per_atom": 0, "magnetic_order": "none"}, "notes_on_the_results": {"notes": ["Of the 4.45 that the ions add to the mean permittivity, 1.30 comes from the vibration at 123 cm⁻¹ (kinetic energy 61% O, 27% Ba and 10% B), 0.73 from that at 114 cm⁻¹ (44% O, 41% Ba and 15% B) and 0.55 from that at 190 cm⁻¹ (73% O and 22% Ca). The lowest vibration that adds 0.1 or more is at 112 cm⁻¹ (51% O, 23% Ba and 17% Ca), and adds 0.32. The polar vibrations' mean frequency, weighted by what each adds and taken over inverse squares, is 151 cm⁻¹.", "The lowest optical vibration's kinetic energy is 98% Ba, and the highest one's 74% B and 26% O.", "The structure's symmetry forbids piezoelectricity."]}, "run_times": {"this_property": ["r²SCAN DFPT Γ-point phonons, permittivity and Born charges with their ground state (21 atoms, 50 k-points, 50-point k-mesh for the density and further k-points of its own for the field's response): 24 s on 16 vCPUs (AMD EPYC)."]}}